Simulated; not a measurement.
{"formula": "Ba4SrIr", "space_group": "C2/m", "property": "Mössbauer parameters", "of": {"nucleus": "193Ir"}, "method": {"name": "r²SCAN", "program": "our DFT code", "known_error": "In our tests its isomer shifts missed 7 measured ones by 0.12 mm/s on average, of a range of 2.5, but none was in an alloy."}, "notes": ["The parameters are for atoms at rest. They are calculated with harder PAW data than usual. Velocities are for the γ ray of 73 keV. The splitting has the sign of eQVzz, for the ground level's tabulated quadrupole moment Q of +751 mb (Stone, IAEA, INDC(NDS)-0833, 2021).", "The hyperfine field rests on the calculated magnetic order, leaves out its orbital and dipolar parts, which can be as large, and isn't given as a value. It has hardly been tested at this nucleus, and may be several times off.", "The isomer shift is against Ir metal, from the density at the nucleus by a straight line that is fitted to the measured shifts of 7 sites. So few sites make the known error itself unsure, and five of them are complex ions, which we calculated in salts of our own choice. We have compared this nucleus's splitting with measurement in only one oxide, where they agreed.", "Spin–orbit coupling is left out, which can move the gradients at and beside Ir. In our tests it moved some heavy elements' by next to nothing, and Bi's in Bi₂Se₃ by over half.", "The gradients are those of the magnetic state, whose order, uneven filling of the orbitals or slight distortion can give a site a gradient or an asymmetry that the structure's symmetry forbids.", "In our repeats, our DFT code's and VASP's largest splittings of this nucleus differed by over a quarter in 8 of 34 crystals.", "The remaining notes are on the crystal's structure and ground state.", "r²SCAN can give a metal moments that are too large, or that the real one lacks, and can choose the wrong order."], "caution": "The crystal's structure or ground state is in some doubt; see the notes after the results.", "values": {"sites": {"Ir": {"isomer_shift_mm_per_s": 2.31, "contact_hyperfine_field_T": null}}}, "structure": {"cell": {"a": 20.747, "b": 8.613, "c": 7.267, "beta": 105.47}, "sites": [["Ba", "4g", 0, 0.2291, 0], ["Ba", "4i", 0.1812, 0, 0.2304], ["Ba", "8j", 0.1035, 0.2435, 0.6053], ["Sr", "4i", 0.3025, 0, 0.8247], ["Ir", "4i", 0.0309, 0, 0.3603]], "relaxed_in": "r²SCAN", "starting_structure": "a calculated one from the Alexandria database"}, "ground_state": {"method": "r²SCAN", "program": "our DFT code", "energy_above_hull_meV_per_atom": 77, "magnetic_order": "ferromagnetic", "kind_of_order_is_decided_in_this_method": false}, "notes_on_the_results": {"notes": ["At Ir the calculation gives a contact hyperfine field of +2.9 T, counted as positive along the crystal's net spin moment.", "By Löwdin's projections, Ir's d orbitals hold 8.24 electrons, and dxy + dx²−y² − (dxz + dyz)/2 − dz² is +0.09, with z along the axis of Vzz. These counts move charge from anions to cations, so they compare only between sites with like neighbours, and to about 0.03 electron. A positive imbalance makes Vzz more positive, but uneven p orbitals, which aren't counted, often outweigh it.", "The remaining notes are on the crystal's structure and ground state.", "The magnetic order is undecided, since a rougher run with opposed spins, which are slight within the atomic spheres, ended near or below parallel spins and wasn't followed up."]}, "run_times": {"this_property": ["Our DFT code, r²SCAN single point with electric field gradients, with its SCF unconverged, 4 runs (12 atoms, spin-polarised, 800 eV cutoff): from 16 min (147 k-points) to 96 min (336 k-points) on 16 vCPUs (Intel Xeon), summing to 3.2 h.", "Our DFT code, r²SCAN single point with electric field gradients, 2 runs (12 atoms, spin-polarised, 800 eV cutoff): 36 min (147 k-points) and 61 min (336 k-points) on 32 vCPUs (Intel Xeon).", "Our DFT code, r²SCAN single point (12 atoms, 147 k-points, spin-polarised): 21 min on 16 vCPUs (Intel Xeon).", "Together these used 108 vCPU-hours."]}}